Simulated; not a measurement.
{"formula": "MnPd6Pt5", "space_group": "Cmmm", "property": "relaxed structure and formation energy", "method": {"name": "r²SCAN", "program": "dft", "known_error": "On magnetic metals in our tests, it missed measured formation enthalpies by 0.08 eV per atom and volumes by 2% on average. Its competing phases and elements may have used any of our builds. Put on one zero, their energies agreed within 0.13 meV per atom in nine of ten, but about one magnetic run in fifty ended in another state."}, "notes": ["A learned potential took the relaxation's first steps, and DFT finished it. No distortion of lower symmetry was looked for, except any that an order of spins or orbitals brings, so the crystal may be unstable against one.", "The values with spin–orbit coupling rest on a further run, with no atom moved and the spins started along c. All the others leave it out.", "The hull is built from a list of measured and predicted phases of these elements, in the same method. Most of those were relaxed by a learned potential and then loosely by DFT, which in a few left the potential's cell as it was.", "In our tests the cohesive energies of 22 transition metals missed by 0.4 eV per atom on average, and a compound carries its elements' errors in proportion.", "The states at the Fermi level are averaged over about 0.1 eV.", "A label such as Pd1 counts that element's sites, in the structure's order.", "The formation energy is relative to antiferromagnetic δ-Mn (lower in r²SCAN than its usual form), fcc Pd (ferromagnetic in r²SCAN, unlike the real metal; the moments lower that metal by about 10 meV per Pd atom) and fcc Pt.", "Our list of phases has no other structure of this formula, so none was compared.", "r²SCAN can give a metal moments that are too large, or that the real one lacks, and can choose the wrong order."], "caution": "Some of these results are doubtful; see the notes after them.", "structure": {"cell": {"a": 3.92, "b": 11.733, "c": 7.831}, "sites": [["Mn", "2a", 0, 0, 0], ["Pd", "4l", 0, 0.5, 0.2452], ["Pd", "8n", 0, 0.1666, 0.2465], ["Pt", "2d", 0, 0, 0.5], ["Pt", "4i", 0, 0.3368, 0], ["Pt", "4j", 0, 0.3356, 0.5]], "relaxed_in": "r²SCAN", "before_relaxation": {"source": "a calculated one from the Alexandria database", "space_group": "Cmmm", "cell": {"a": 3.942, "b": 11.811, "c": 7.904}, "sites": [["Mn", "2a", 0, 0, 0], ["Pd", "4l", 0, 0.5, 0.2449], ["Pd", "8n", 0, 0.1664, 0.2462], ["Pt", "2d", 0, 0, 0.5], ["Pt", "4i", 0, 0.337, 0], ["Pt", "4j", 0, 0.3353, 0.5]]}}, "values": {"formation_energy_eV_per_atom": -0.167, "energy_above_hull_meV_per_atom": 26, "cohesive_energy_eV_per_atom": 4.85, "band_gap_eV": 0.0, "states_at_fermi_level_per_eV_per_atom": 1.32, "unenhanced_sommerfeld_coefficient_mJ_per_K2_per_mol_of_atoms": 3.11, "density_g_per_cm3": 15.39, "volume_Å3_per_atom": 15.01, "magnetic_order": "antiferromagnetic", "kind_of_order_is_decided_in_this_method": false, "net_moment_μB_per_formula_unit": 0.0, "formation_energy_with_spin_orbit_eV_per_atom": -0.169, "band_gap_with_spin_orbit_eV": 0.0, "states_at_fermi_level_with_spin_orbit_per_eV_per_atom": 1.32, "dimensions_of_bonding": 3, "is_polar": false, "nearest_neighbours_Å": {"Pd–Pt": 2.71, "Mn–Pd": 2.74, "Mn–Pt": 2.74, "Pt–Pt": 2.75}, "neighbours": {"Mn": "4 Pt at 2.74 Å and 8 Pd (4 at 2.74 and 4 at 2.75 Å) [cuboctahedron]", "Pd1": "6 Pt (2 at 2.71, 2 at 2.78 and 2 at 2.80 Å), 2 Mn at 2.74 Å and 4 Pd at 2.77 Å [cuboctahedron]", "Pd2": "1 Mn at 2.75 Å, 7 Pt at 2.75 to 2.81 Å and 4 Pd at 2.77 Å [cuboctahedron]", "Pt1": "4 Pt at 2.75 Å and 8 Pd (4 at 2.79 and 4 at 2.80 Å) [cuboctahedron]", "Pt2": "8 Pd (2 at 2.71, 4 at 2.75 and 2 at 2.78 Å), 2 Mn at 2.74 Å and 2 Pt at 2.83 Å [cuboctahedron]", "Pt3": "4 Pt (2 at 2.75 and 2 at 2.81 Å) and 8 Pd (2 at 2.78, 4 at 2.79 and 2 at 2.81 Å) [cuboctahedron]"}, "shortest_distances_of_other_pairs_Å": {"Mn–Mn": 3.92}, "lowest_mixture_of_other_formulas": [{"formula": "MnPd2Pt5", "space_group": "I4/mmm", "share_of_atoms": 0.667, "formation_energy_eV_per_atom": -0.289, "structure_is_by_analogy": true}, {"formula": "Pd", "share_of_atoms": 0.333}], "energy_above_that_mixture_meV_per_atom": 26}, "notes_on_the_results": {"notes": ["The magnetic order is undecided, since the lowest states are too close to rank with confidence."]}, "run_times": {"relaxation_and_ground_state": ["The learned potential PET-OMat, first guess at the structure, which DFT may not use (12 atoms): 8 s on 4 vCPUs (Intel Xeon).", "r²SCAN single point (12 atoms, 48 k-points, spin-polarised): 17 s on 4 vCPUs (AMD EPYC).", "r²SCAN single point, 13 runs (spin-polarised): from 8 s (12 atoms, 240 k-points, light settings) to 81 s (24 atoms, 300 k-points) on 16 vCPUs, summing to 6.5 min.", "r²SCAN relaxation, 2 runs (12 atoms, spin-polarised): 20 s (240 k-points, 4 steps) and 48 s (540 k-points, 5 steps) on 16 vCPUs (Intel Xeon).", "r²SCAN single point with band energies (24 atoms, 300 k-points, bands at 130 k-points, spin-polarised): 2.0 min on 16 vCPUs (AMD EPYC).", "r²SCAN single point with density of states (24 atoms, 54 k-points, 432-point k-mesh for the density of states, spin-polarised): 39 s on 16 vCPUs (AMD EPYC).", "r²SCAN+SOC single point with density of states (24 atoms, 54 k-points, 432-point k-mesh for the density of states): 3.1 min on 16 vCPUs (AMD EPYC).", "Together these used 3.6 vCPU-hours."]}}